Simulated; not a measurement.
{"material": "amorphous C₉₁H₉ at 3.035 g/cm³", "family": "covalent amorphous films", "design": {"base": "C", "second": "H", "second_percent": 9, "third": null, "third_percent": 0, "fourth": null, "fourth_percent": 0, "packing": 92}, "nominal_atomic_percent": {"C": 91.0, "H": 9.0}, "method": "Learned potentials (NEPs) cooled 6 melts of about 109 atoms (starting temperature 4000 K) at 35 to 560 K/ps, at the design's density. Of several coolings of each, the amorphous one of lowest energy was annealed by the learned potential PET-MAD. The amorphous ones were 5 from NEP89. r²SCAN+rVV10 then relaxed each glass's atoms at 0 K. Springs hindered gas molecules from forming while it was hot, and where there is Si they also hinder any O from bonding to C or H. The density is an input. So fast a quench leaves far more dangling bonds than a real film has, and the composition may really crystallise or unmix. VASP then calculated the cells in r²SCAN+rVV10 at one k-point, without spin. A cell counts as relaxed if no force is over 0.15 eV/Å. A learned potential proposes how the ions follow a strain or a field, and directions in which it slides are pinned. That can leave one cell's modulus a fifth too high. The moduli are Voigt's averages, an upper bound. Neighbours are counted within 0.4 Å of the sum of their covalent radii but not across four-membered rings, and their means are over the atoms other than hydrogen. The mean bond length averages each kind of bond's median, and leaves out bonds to hydrogen. The formation energy is from the elements' crystals and molecules, whose runs had their own cutoff and k-meshes, with no correction. The electrons' responses are plain r²SCAN's. The spectrum is of independent electrons on a finer mesh, with the empty bands raised by HSE06's shift. The index is at 633 nm, from ε∞ in a finite field, with that spectrum's dispersion. A defect's absorption can pull a cell's index below √ε∞.", "check_against_measurements": {"summary": "Against measurements on deposited films, at their measured densities, this method's mean error, and its root-mean-square error in a change, were: Young's modulus 15% high and 31% (9 cases, and 4 with no value); index 31% high and 76% (10 cases, and 7 with no value); dielectric constant κ 4% low and 23% (13 cases, and 1 with no value). Over amorphous materials of all sorts, they were 1% high and 2% for 50 bond lengths, and 1% high and 13% for 53 coordination numbers. The index did no better than predicting no change. No formation energy or thermal conductivity was compared.", "properties": {"Young's modulus": {"bar": "missed, with an error in a change of 31%, against a bar of 22% and 143% for predicting no change", "least_change_taken_as_resolved": "37%"}, "dielectric constant κ": {"bar": "missed, with an error in a change of 23%, against a bar of 15% and 40% for predicting no change", "least_change_taken_as_resolved": "27%"}, "mean bond length": {"bar": "missed, with an error in a change of 2.7% among films, against a bar of 2% and 22% for predicting no change", "least_change_taken_as_resolved": "4%"}, "mean coordination number": {"bar": "missed, with an error in a change of 13% (15% among films), against a bar of 10% and 69% for predicting no change", "least_change_taken_as_resolved": "17%"}}, "failed": {"refractive index": "an error in a change of 76%, against a bar of 3.5% and 18% for predicting no change"}}, "caution": "Some of these results are doubtful; see the notes after them.", "density_g_per_cm3": {"mean": 3.035, "standard_error": 0.0, "cells": 5}, "youngs_modulus_gpa": {"mean": 680.88, "standard_error": 7.47, "cells": 5}, "mean_coordination": {"mean": 3.714, "standard_error": 0.016, "cells": 5}, "mean_bond_length_angstrom": {"mean": 1.518, "standard_error": 0.004, "cells": 5}, "formation_energy_ev_per_atom": {"mean": 0.537, "standard_error": 0.01, "cells": 5}, "pressure_gpa": {"mean": 12.114, "standard_error": 1.772, "cells": 5}, "reuss_lower_bound_on_youngs_modulus_gpa": 671.449, "neighbours": {"C": {"C": {"number": 3.614, "median_distance_angstrom": 1.518}, "H": {"number": 0.101, "median_distance_angstrom": 1.08}}, "H": {"C": {"number": 1.0, "median_distance_angstrom": 1.08}}}, "notes_on_the_results": {"remarks": ["1 of the 6 melts ended with crystallites or stacked layers, and is left out.", "Cell 1 gave no response to a field. Its ε∞ was very uneven or far too large, as a level in the gap can make it, and is left out.", "Cell 2 gave no response to a field. Its ε∞ was very uneven or far too large, as a level in the gap can make it, and is left out.", "Cell 3 gave no response to a field. Its gap in r²SCAN is under 0.25 eV, which is too narrow for a finite field.", "Cell 4 gave no response to a field. Its gap in r²SCAN is under 0.25 eV, which is too narrow for a finite field.", "HSE06's highest filled and lowest empty levels at Γ, which may be a defect's, lie 1.43, 0.67, 0.36, 0.36 eV apart in the cells. It puts the six levels on each side of the gap 0.75 eV further apart, on average, than r²SCAN does."]}, "run_times": ["melt and quenches on learned NEPs in LAMMPS, and an anneal on PET-MAD-S 1.6, 6 runs (108 to 110 atoms): 6,475 to 7,751 s each on 4 vCPUs (AMD EPYC).", "r²SCAN+rVV10 relaxation in VASP, 5 runs (108 to 110 atoms): 285 to 492 s each on 16 vCPUs (AMD EPYC).", "r²SCAN response to a field in VASP, 2 runs (108 to 109 atoms): 639 to 657 s each on 16 vCPUs (AMD EPYC, Intel Xeon).", "r²SCAN+rVV10 force constants in VASP, with no result: 341 s on 16 vCPUs (AMD EPYC).", "r²SCAN+rVV10 elastic constants in VASP, 5 runs (108 to 110 atoms): 563 to 828 s each on 16 vCPUs (AMD EPYC, Intel Xeon).", "HSE06 levels in VASP, 4 runs (108 to 110 atoms): 57 to 258 s each on 16 vCPUs (AMD EPYC, Intel Xeon).", "r²SCAN optical spectrum in VASP, 4 runs (108 to 110 atoms): 280 to 516 s each on 16 vCPUs (AMD EPYC).", "r²SCAN+rVV10 force constants in VASP (109 atoms): 329 s on 16 vCPUs (Intel Xeon).", "r²SCAN response to a field in VASP, with no result, 2 runs: 34 to 49 s each on 16 vCPUs (Intel Xeon)."]}